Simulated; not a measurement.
{"formula": "Na2ThTe3", "space_group": "C2/m", "property": "electric field gradients and quadrupole couplings", "method": {"name": "r²SCAN+rVV10", "program": "dft", "known_error": "In our tests on 74 crystals, 83 quadrupole couplings of various elements lay typically 10% from the measured ones, and within 25% four times in five, though small ones can be far off."}, "notes": ["The gradients are for atoms at rest. Vzz is the tensor's principal value of largest size. A coupling is the size of eQVzz/h, for the isotope's tabulated quadrupole moment Q (Stone, IAEA, INDC(NDS)-0833, 2021). A site's number counts its element's sites in the structure's order.", "Spin–orbit coupling is left out, which can move the gradients at and beside Th and Te. In our tests it moved some heavy elements' by next to nothing, and Bi's in Bi₂Se₃ by over half.", "We haven't compared a gradient at Th with measurement, so the known error doesn't cover it.", "The remaining notes are on the crystal's structure and ground state.", "The gap in r²SCAN+rVV10 is typically 20 to 30% too narrow, by our tests.", "With spin–orbit coupling a gap in r²SCAN+rVV10 is usually too narrow, so it needn't be nearer the real one than the gap without."], "structure": {"cell": {"a": 7.868, "b": 13.621, "c": 7.825, "beta": 109.61}, "sites": [["Na", "2a", 0, 0, 0], ["Na", "2d", 0, 0.5, 0.5], ["Na", "4g", 0, 0.3373, 0], ["Th", "4h", 0, 0.1674, 0.5], ["Te", "4i", 0.2355, 0, 0.742], ["Te", "8j", 0.2464, 0.1726, 0.2584]], "relaxed_in": "r²SCAN+rVV10", "starting_structure": "a calculated one, made by putting other elements into a structure from the Materials Project or the Crystallography Open Database and relaxing it with the learned potential PET-OMat"}, "values": {"sites": {"Na1": {"Vzz_1e21_V_per_m2": -0.44, "asymmetry": 0.14, "Vzz_axis": "towards a neighbouring Te", "isotope": "23Na", "quadrupole_coupling_size_MHz": 1.11, "highest_NQR_line_MHz": 0.555}, "Na2": {"Vzz_1e21_V_per_m2": 0.11, "asymmetry": 0.17, "Vzz_axis": "at 54° to its shortest bond (to Te)", "isotope": "23Na", "quadrupole_coupling_size_MHz": 0.278, "highest_NQR_line_MHz": 0.14}, "Na3": {"Vzz_1e21_V_per_m2": 0.22, "asymmetry": 0.37, "Vzz_axis": "towards a neighbouring Te", "isotope": "23Na", "quadrupole_coupling_size_MHz": 0.564, "highest_NQR_line_MHz": 0.289}, "Th": {"Vzz_1e21_V_per_m2": 1.49, "asymmetry": 0.71, "isotope": "229Th", "quadrupole_coupling_size_MHz": 112, "highest_NQR_line_MHz": 31.1}, "Te1": {"Vzz_1e21_V_per_m2": 1.47, "asymmetry": 0.1}, "Te2": {"Vzz_1e21_V_per_m2": 1.44, "asymmetry": 0.28}}}, "ground_state": {"method": "r²SCAN+rVV10", "program": "dft", "energy_above_hull_meV_per_atom": 0, "magnetic_order": "none"}, "run_times": {"this_property": ["r²SCAN+rVV10 single point with electric field gradients (12 atoms, 96 k-points): 13 s on 16 vCPUs (AMD EPYC)."]}}